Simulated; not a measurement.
{"formula": "Ba3PN", "space_group": "P6_3/mmc", "property": "infrared spectrum", "method": {"name": "r²SCAN+rVV10, from the harmonic vibrations at Γ and the Born charges, with the response to a field in r²SCAN", "program": "dft", "known_error": "In our tests of r²SCAN on 200 measured infrared and Raman lines of 41 crystals, half of the frequencies were within 1.6% and nine in ten within 7%, soft ones worst, but no intensity was compared with a measurement."}, "notes": ["By symmetry, the optical modes are A1g + E1g + 3E2g, seen in Raman spectra alone; 2A2u + 3E1u, seen in infrared spectra alone; and A2g + 2B1g + B1u + 2B2u + 2E2u, seen in neither.", "Only a few kinds of bond are examined in naming a mode's motion, so it may also stretch others.", "The lines are at their harmonic, transverse frequencies, and a negative one is imaginary. Stability away from Γ wasn't calculated. Intensities are areas, averaged over directions and for a mole of the formula as it's written. A relative one has the largest as 100, and is null where symmetry forbids the line. Brackets give the direction of the field that is absorbed. Only the main shares of the kinetic energy are given."], "caution": "The crystal's structure or ground state is in some doubt; see the notes after the results.", "values": {"infrared_active_lines": 5, "strongest_line_cm-1": null, "as_calculated_for_the_unstable_structure": {"strongest_line_cm-1": 361, "its_intensity_km_per_mol": 2001, "total_intensity_km_per_mol": 5948, "highest_polar_longitudinal_frequency_cm-1": 422, "lines": [{"frequency_cm-1": -32, "symmetry": "A2g", "relative_intensity": null, "raman_active": false, "kinetic_energy": "Ba 100%"}, {"frequency_cm-1": 24, "symmetry": "B1u", "relative_intensity": null, "raman_active": false, "kinetic_energy": "Ba 100%"}, {"frequency_cm-1": 46, "symmetry": "E1g", "relative_intensity": null, "raman_active": true, "kinetic_energy": "Ba 100%"}, {"frequency_cm-1": 63, "symmetry": "E2g", "relative_intensity": null, "raman_active": true, "kinetic_energy": "Ba 98%"}, {"frequency_cm-1": 77, "symmetry": "A2u (∥ c)", "relative_intensity": 39, "raman_active": false, "kinetic_energy": "P 90%"}, {"frequency_cm-1": 85, "symmetry": "E2u", "relative_intensity": null, "raman_active": false, "kinetic_energy": "Ba 100%"}, {"frequency_cm-1": 89, "symmetry": "E1u (⊥ c)", "relative_intensity": 77, "raman_active": false, "kinetic_energy": "P 85%"}, {"frequency_cm-1": 101, "symmetry": "E2g", "relative_intensity": null, "raman_active": true, "kinetic_energy": "Ba 72%, P 28%"}, {"frequency_cm-1": 105, "symmetry": "E1u (⊥ c)", "relative_intensity": 4, "raman_active": false, "kinetic_energy": "Ba 94%"}, {"frequency_cm-1": 108, "symmetry": "B1g", "relative_intensity": null, "raman_active": false, "kinetic_energy": "P 72%, Ba 28%"}, {"frequency_cm-1": 137, "symmetry": "E2g", "relative_intensity": null, "raman_active": true, "kinetic_energy": "P 70%, Ba 30%"}, {"frequency_cm-1": 143, "symmetry": "B2u", "relative_intensity": null, "raman_active": false, "kinetic_energy": "Ba 99%"}, {"frequency_cm-1": 146, "symmetry": "B1g", "relative_intensity": null, "raman_active": false, "kinetic_energy": "Ba 72%, P 28%"}, {"frequency_cm-1": 175, "symmetry": "A1g", "relative_intensity": null, "raman_active": true, "kinetic_energy": "Ba 100%"}, {"frequency_cm-1": 224, "symmetry": "A2u (∥ c)", "relative_intensity": 78, "raman_active": false, "kinetic_energy": "N 95%", "motion": "stretches Ba–N"}, {"frequency_cm-1": 244, "symmetry": "E2u", "relative_intensity": null, "raman_active": false, "kinetic_energy": "N 100%", "motion": "stretches Ba–N"}, {"frequency_cm-1": 361, "symmetry": "E1u (⊥ c)", "relative_intensity": 100, "raman_active": false, "kinetic_energy": "N 95%", "motion": "stretches Ba–N"}, {"frequency_cm-1": 481, "symmetry": "B2u", "relative_intensity": null, "raman_active": false, "kinetic_energy": "N 99%", "motion": "stretches Ba–N"}]}}, "structure": {"cell": {"a": 7.184, "c": 6.465}, "sites": [["Ba", "6h", 0.8336, 0.6672, 0.25], ["P", "2c", "1/3", "2/3", 0.25], ["N", "2a", 0, 0, 0]], "relaxed_in": "r²SCAN+rVV10", "starting_structure": "a calculated one from the Alexandria database"}, "ground_state": {"method": "r²SCAN+rVV10", "program": "dft", "energy_above_hull_meV_per_atom": 14, "magnetic_order": "none"}, "notes_on_the_results": {"notes": ["No line or strength counts as a value, since the structure is unstable.", "The Born charges, as means over directions and each element's atoms, are 2.73 for Ba, −3.81 for P and −4.40 for N.", "An imaginary frequency means that in r²SCAN+rVV10 the crystal would distort along that vibration. Moving the atoms along the vibration at 32i cm⁻¹ would lower the space group to P6_3/m.", "The remaining notes are on the crystal's structure and ground state.", "The crystal lies 14 meV per atom above another structure of this formula, one from our own calculations in space group P2_1/c.", "At its size, the gap in r²SCAN+rVV10 is typically 20 to 40% too narrow, by our tests, and can be under half the real one."]}, "run_times": {"this_property": ["r²SCAN+rVV10 finite-difference Γ-point phonons with their ground state, 2 runs (10 atoms): 25 s (5×5×5 k-mesh) and 85 s (392 k-points) on 16 vCPUs (AMD EPYC).", "r²SCAN DFPT permittivity and Born charges with their ground state (10 atoms, 5×5×5 k-mesh, further k-points of its own for the field's response): 38 s on 16 vCPUs (AMD EPYC).", "Together these used 39 vCPU-minutes."]}}